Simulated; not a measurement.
{"film": "amorphous InGaZnO₄ of low density (4.75 g/cm³)", "defect": "an oxygen vacancy", "method": "Plane-wave PAW DFT in VASP 6.6.1, with the potentials In_d, Ga_d_GW, Zn, O and H, at 450 eV, in a periodic amorphous cell of about 72 metal atoms, made self-consistent at the one k-point (¼, ¼, ¼). Each run begins with a rough one in PBEsol, which in a charged cell gives a BRMIX warning, as it starts from neutral atoms. Every run is a single point at a structure that r²SCAN relaxed in our DFT code, in a cell that a learned potential had quenched. A defect's structure is a minimum from a search about one site. It needn't be the lowest there, nor its charge the stable one. The cell has one defect for about 100 O, and a uniform background cancels any charge. Its O are matched to the perfect film's by the least movement, which also names any vacant site, and a distance from the defect is from the nearest of that site and its H. r²SCAN and LAK are meta-GGAs, and HSE06 is a screened hybrid. A quadrupole coupling, as NMR sees it, is C_Q = eQV_zz/h, where V_zz is the largest principal value in size of the electric field gradient at the nucleus, with the atoms at rest and no spin. η is that tensor's asymmetry, from 0 to 1, and near 1 the sign of C_Q means little. Q is 2.85783 for ²H, −25.58 for ¹⁷O, 772 for ¹¹⁵In, 107 for ⁷¹Ga and 122 for ⁶⁷Zn, in mb (Pyykkö, Mol. Phys. 116, 1328, 2018), the last good to 8%. The cores are frozen, so their polarisation is left out. The atoms described are any H, any hydroxyl's O, the nearest metal to any H on metal and, where electrons are trapped, the nearby metal or pair of metals whose spheres gain most s electrons in r²SCAN. Beside an H, those must also match the metals that hold the electrons in our DFT code. If that leaves no O or no metal, the most changed one is added, which is that within 4 Å whose 1s level the defect moves most, up or down. In, Ga and Zn count as bonded to O within 2.65, 2.35 and 2.5 Å, and to H within 2.45, 2.2 and 2.25, and H to O within 1.3.", "film's_making": "The film is modelled by 8 cubic, periodic and stoichiometric cells of 168 atoms, with no surface and no hydrogen of their own. A learned potential cooled each from a melt, at 10 K/ps from 1,900 to 700 K, in a swollen box that it then released, which left it less dense, with wider voids. r²SCAN relaxed the cells to zero pressure, though a cube keeps a shear stress of about 1 GPa, and aged them: it put a vacancy (neutral, and +2) or a proton at each O, or a hydride beside each metal atom, relaxed, undid that and relaxed again, and kept any form that was over 0.04 eV lower with no O–O or metal–metal bond. A wider search can still find lower ones. A sputtered or ALD film isn't made so, and its structure may differ.", "known_errors": "Against PySCF's r²SCAN with all electrons in 11 small molecules, the gradients at In, Ga and Zn were on average 10 to 12% too small with the usual potentials, and 2 to 4% with semicore ones, which free the next s and p shells. With either they were about 4% too small at O, and 3% too large at H. In four cells of amorphous InGaZnO₄, semicore potentials raised In's by 10%, Ga's by 9% and Zn's by 4%. No value here is corrected for that. In five defects' cells with the usual potentials, a cutoff of 600 eV or four k-points moved an element's in r²SCAN by under 1% on average. No larger cell was tried, and no second code has repeated a film.", "lab_check": "Against seven measured couplings of Zn, Ga and O in crystalline oxides and hydroxides, r²SCAN's median miss was 20%, which misses our bar of 15%, LAK's 20% and HSE06's 18%. r²SCAN's were 20 to 26% too small at three Ga, 43% at the one Zn, and up to 17% too large at three O. With semicore potentials, which we tried afterwards, its median miss was 18%. We found none at In or H, or in a film.", "series": "Quadrupole couplings: oxygen vacancies in amorphous InGaZnO₄ of low density (4.75 g/cm³)", "cell": {"name": "cell 2, site 110", "atoms_with_no_defect": "In24 Ga24 Zn24 O96", "side_Å": 13.91, "film's_density_g/cm³": 4.75}, "charge": "0", "metals_about_the_vacant_site_in_the_perfect_film": "In2Ga", "atoms_within_4_Å_of_the_defect_or_described_below,_by_their_numbers_in_this_cell,_xyz_in_Å": "the vacant site: 0.00 0.00 0.00; Ga 40: 0.41 0.19 1.82; In 15: 1.88 0.06 -0.35; O 161: 0.38 -0.55 -2.31; In 14: -1.60 -0.06 -1.82; O 86: -2.11 1.31 -0.32; O 72: 0.51 -1.65 1.99; O 108: 2.05 -2.07 -0.83; O 102: -1.08 0.60 2.88; Zn 53: -1.19 2.87 -0.96; O 148: 2.30 1.57 -1.80; O 123: -2.72 -1.80 -0.99; Zn 70: 1.41 -2.97 0.89; Ga 43: 0.97 -2.33 -2.32; O 89: -0.97 1.81 -2.85; O 130: 1.63 0.82 3.02; In 11: 1.12 1.16 -3.49; O 78: 3.93 -0.28 0.24", "about_this_form": ["This form is a minimum in r²SCAN, but not in HSE06. Relaxing it in HSE06 in our DFT code led to another structure, with a move of 0.6 Å and a formation energy about 0.1 eV lower. All values here, HSE06's included, are at r²SCAN's structure."], "nuclei": [{"nucleus": "¹⁷O of atom 161", "is": "the most changed O within 4 Å", "neighbours_(and_how_many_O_each_metal_has)": "Ga at 1.87 Å (4 O), In at 2.09 Å (5 O), In at 2.21 Å (5 O), In at 2.54 Å (4 O)", "from_the_defect_Å": 2.4, "in_the_perfect_film": "Ga at 1.82 Å (4 O), In at 2.10 Å (5 O), In at 2.13 Å (6 O)", "moved_from_there_Å": 0.39, "in_the_perfect_film_in_r²SCAN": {"C_Q_MHz": 4.55, "η": 0.63}, "C_Q_MHz": {"r²SCAN": 3.66, "LAK": 3.37, "HSE06": 3.85}, "η": {"r²SCAN": 0.3, "LAK": 0.3, "HSE06": 0.3}}, {"nucleus": "¹¹⁵In of atom 15", "is": "a metal with a share of the trapped electrons", "neighbours": "O at 2.14, 2.17, 2.19 and 2.54 Å; nearest metal Ga at 2.62 Å", "from_the_defect_Å": 1.91, "in_the_perfect_film": "O at 2.09, 2.11, 2.14, 2.16 and 2.22 Å; nearest metal Ga at 2.92 Å", "moved_from_there_Å": 0.23, "s_electrons_gained_in_r²SCAN": 0.15, "in_the_perfect_film_in_r²SCAN": {"C_Q_MHz": 178, "η": 0.75}, "C_Q_MHz": {"r²SCAN": 235, "LAK": -242, "HSE06": -250}, "η": {"r²SCAN": 0.95, "LAK": 0.97, "HSE06": 1.0}}, {"nucleus": "⁷¹Ga of atom 40", "is": "a metal with a share of the trapped electrons", "neighbours": "O at 1.82, 1.85 and 1.87 Å; nearest metal In at 2.62 Å", "from_the_defect_Å": 1.87, "in_the_perfect_film": "O at 1.82, 1.82, 1.83 and 1.88 Å; nearest metal In at 2.92 Å", "moved_from_there_Å": 0.29, "s_electrons_gained_in_r²SCAN": 0.06, "in_the_perfect_film_in_r²SCAN": {"C_Q_MHz": 13.3, "η": 0.66}, "C_Q_MHz": {"r²SCAN": 11.8, "LAK": 12.2, "HSE06": 12.5}, "η": {"r²SCAN": 0.63, "LAK": 0.59, "HSE06": 0.64}}], "other_atoms_within_4_Å": {"columns": "the atom (and its neighbours), its distance from the defect in Å, C_Q in MHz in the perfect film in r²SCAN, the same here in r²SCAN, LAK and HSE06, and η here in r²SCAN", "rows": ["In 14 (5 O, was 6 O) 2.42 212 182 180 194 0.73", "O 86 (InGaZn) 2.50 5.26 4.89 4.56 5.08 0.59", "O 72 (InGaZn) 2.64 5.57 4.95 4.44 5.17 0.33", "O 108 (In2GaZn) 3.03 -2.39 -2.29 -2.12 -2.42 0.38", "O 102 (Ga2Zn) 3.13 5.87 5.77 5.27 5.93 0.59", "Zn 53 (4 O) 3.25 43.9 38.6 39.3 39.3 0.74", "O 148 (In3) 3.32 5.89 5.30 4.99 5.48 0.43", "O 123 (In2GaZn) 3.40 -1.05 1.16 1.07 1.28 0.48", "Zn 70 (4 O) 3.41 19.0 20.1 20.4 20.5 0.69", "Ga 43 (4 O) 3.42 -8.9 11.9 11.8 12.5 1.00", "O 89 (In2GaZn) 3.51 4.18 -3.35 -3.18 -3.47 0.91", "O 130 (Ga2, was InGa2) 3.52 5.42 -4.49 -4.18 -4.76 0.77", "In 11 (5 O) 3.84 197 255 250 271 0.92", "O 78 (In3) 3.95 4.87 5.37 4.86 5.67 0.32"]}, "run_times": ["r²SCAN ground state, with core levels and field gradients, in VASP, 2 runs (167 to 168 atoms): 542 s each on 16 vCPUs (AMD EPYC, Intel Xeon).", "LAK ground state, with core levels and field gradients, in VASP (167 atoms): 1,284 s on 16 vCPUs (AMD EPYC).", "HSE06 ground state, with core levels and field gradients, in VASP (167 atoms): 4,522 s on 16 vCPUs (AMD EPYC)."]}